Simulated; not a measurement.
{"formula": "CaZn2Al4", "space_group": "Cmmm", "property": "optical response and colour of a metal", "method": {"name": "r²SCAN", "program": "dft", "known_error": "In our tests on 21 metals, its reflectance near 633 nm missed the measured one by 4 percentage points in the median, but by 19 to 28 in copper, TiN and AuAl₂, and in an earlier test by 38 in VN."}, "notes": ["The spectrum is that of independent particles, without local fields or spin–orbit coupling. The free electrons' damping isn't calculated, but taken as 0.1 eV. The transitions between bands are smeared by 0.1 eV, and their lifetimes, which would smooth peaks and dips, are left out.", "A reflectance is a flat surface's at normal incidence, and the colour is that of its mirror reflection in daylight. They and ε are means over polarisations. The film is free-standing and has that mean ε, and the sunlight is AM1.5G. The sphere is far smaller than the wavelength, and a value for a range is a mean over photon energy. The dip is the lowest clear local minimum from 390 to 750 nm, and its place is only rough.", "The lowest plasmon is taken as the first energy at which ε₁ rises through zero with an ε₂ under 2, or under 5 if that zero is sharp. The strongest peak of energy loss can lie far higher. Over 8 eV ε₁ often grazes zero, so the plasmon can be many eV wide, and another zero could have counted. Its energy hasn't been tested against measurement."], "structure": {"cell": {"a": 4.05, "b": 15.108, "c": 4.175}, "sites": [["Ca", "2a", 0, 0, 0], ["Zn", "4j", 0, 0.4188, 0.5], ["Al", "4i", 0, 0.314, 0], ["Al", "4j", 0, 0.1853, 0.5]], "relaxed_in": "r²SCAN", "starting_structure": "a calculated one from the Alexandria database"}, "values": {"unscreened_plasma_energy_of_free_electrons_eV": 6.38, "least_unscreened_plasma_energy_over_polarisations_eV": 4.55, "polarisation_of_plasmon_and_onset": "along a", "lowest_plasmon_eV": 13.77, "interband_onset_eV": null, "reflectance_percent": {"450 nm": 73, "550 nm": 71, "633 nm": 70, "650 nm": 71}, "permittivity_at_633_nm": {"ε1": -14, "ε2": 32}, "dip_in_reflectance": {"wavelength_nm": 610, "reflectance_percent": 70}, "interband_ε2": {"0.5 eV": 57, "0.75 eV": 41, "1 eV": 40, "1.25 eV": 48, "1.5 eV": 43, "2 eV": 31, "3 eV": 17, "5 eV": 2.7}, "plasmonic_quality_−ε1/ε2_at_633_nm": 0.45, "colour_CIELAB": {"L*": 87, "a*": 0, "b*": -1, "C*": 1}, "sunlight_absorbed_by_an_opaque_piece_percent": 27, "daylight_through_a_10_nm_film_percent": 12, "width_of_hyperbolic_range_eV": 0.0, "absorption_of_a_small_sphere_in_water_um2_per_um3": {"400 to 700 nm": 8.3, "700 to 1350 nm": 2.9}, "mean_interband_ε2_from_800_to_2500_nm": 45}, "ground_state": {"method": "r²SCAN", "program": "dft", "energy_above_hull_meV_per_atom": 44, "magnetic_order": "none"}, "notes_on_the_results": {"notes": ["The free electrons' plasma energy is 6.38 eV (7.3 along a, 4.5 along b and 7.0 along c). The plasmon is given for light polarised along a, where the crystal conducts best. With the transitions between bands, the lowest plasmon lies at 13.77 eV, where that polarisation's ε₁ rises through zero and ε₂, with the free electrons' part, is 0.22.", "For light polarised along a, the ε₂ of the transitions between bands is already over 1 at 0.3 eV, the lowest energy that is looked at, so no onset is given. A clear window, in which it stays under 1 just above the plasmon, is looked for only where the plasmon lies under 5 eV.", "At 633 nm, depending on the polarisation, it reflects 74% along a, 64% along b and 73% along c, a contrast of 10 points.", "The absorption of a small sphere of it in water has no strong, clear peak between 0.5 and 5 eV, but rises to 74 μm² per μm³ by 5 eV. The sphere's plasmon needs ε₁ near −3.5 and a small ε₂.", "From 0.61 eV to 1.33 eV, ε₁ is negative for one polarisation and positive for another. But to count as hyperbolic it has to be larger in size than ε₂ in both, and no such range is 0.05 eV wide. Within that stretch it comes nearest at 0.77 eV, where ε is −91 + 47i along a, 20 + 55i along b and −69 + 46i along c."]}, "run_times": {"this_property": ["r²SCAN single point with independent-particle optics (7 atoms, 540 k-points, 270-point k-mesh for the optics, 67 bands, k·p interpolation between the k-points): 56 s on 4 vCPUs (AMD EPYC)."]}}